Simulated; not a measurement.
{"material": "amorphous Hf₅₀Y₂₆Si₂₄ oxide", "nominal_atomic_percent": {"Hf": 17.42, "O": 65.16, "Si": 8.36, "Y": 9.06}, "how_its_cells_were_made": "The learned potential PET-MAD-S 1.6 cooled 6 melts of about 100 atoms (starting temperature 4200 to 4500 K) at 91 to 99 K/ps, with its pressure corrected to DFT's, to 45% of their starting temperature, and then to 300 K in a few ps. VASP, in r²SCAN+rVV10 without spin, then relaxed each glass's atoms and volume at 0 K. Springs kept the hot anions from pairing. So fast a quench leaves more disorder than a real glass has, and the composition may really crystallise or unmix.", "cell": "Number 4 of 6. One cell's values scatter about the glass's.", "atoms_in_the_cell": {"Hf": 17, "O": 64, "Si": 9, "Y": 8}, "structure": {"method": "A learned potential's quench, last relaxed in r²SCAN+rVV10 by our DFT code.", "cubic_cell_side_angstrom": 10.822, "positions_angstrom": {"Hf": [[1.33, 4.29, 6.25], [0.33, 1.02, 7.37], [2.28, 0.39, 1.25], [5.53, 9.35, 9.94], [5.05, 3.84, 5.2], [1.71, 7.23, 3.64], [10.12, 9.13, 0.81], [7.88, 1.52, 5.29], [1.39, 2.9, 9.79], [2.85, 1.67, 4.68], [7.25, 1.02, 8.48], [9.95, 6.79, 6.38], [8.95, 3.97, 8.09], [6.58, 6.26, 8.12], [4.83, 1.83, 10.72], [7.39, 3.52, 0.07], [3.76, 1.08, 7.69]], "O": [[9.16, 2.94, 1.29], [5.88, 7.77, 6.92], [6.33, 0.47, 10.34], [3.76, 6.9, 4.25], [6.67, 2.85, 4.49], [10.18, 4.61, 6.5], [9.34, 0.27, 7.94], [4.44, 2.03, 5.96], [4.39, 10.25, 8.48], [4.53, 5.76, 8.71], [8.94, 8.52, 7.2], [1.22, 9.63, 0.56], [9.35, 7.38, 0.36], [1.12, 5.51, 2.72], [3.02, 10.73, 6.02], [7.52, 0.02, 4.03], [1.53, 4.83, 8.29], [5.76, 5.1, 6.54], [1.84, 2.24, 6.51], [2.79, 8.29, 7.26], [1.16, 6.78, 10.28], [10.68, 1.29, 2.73], [0.51, 1.46, 0.28], [8.35, 5.92, 7.23], [7.78, 5.09, 1.17], [9.2, 2.95, 4.14], [3.77, 3.11, 3.66], [10.19, 9.27, 9.57], [5.35, 1.94, 8.64], [9.15, 0.2, 0.96], [5.75, 5.26, 3.69], [3.34, 3.39, 9.38], [0.9, 9.9, 7.3], [0.29, 7.11, 7.96], [10.29, 1.16, 5.44], [1.12, 2.98, 4.26], [9.0, 6.2, 3.04], [3.8, 8.12, 10.39], [3.22, 4.67, 5.84], [10.71, 2.69, 8.41], [10.09, 5.09, 9.54], [0.01, 8.08, 2.66], [0.94, 6.2, 5.37], [6.27, 7.88, 3.9], [1.03, 4.05, 0.5], [5.35, 3.95, 10.67], [7.37, 4.69, 9.21], [2.62, 7.62, 1.9], [6.17, 9.17, 1.0], [3.44, 5.54, 0.31], [7.96, 2.57, 7.05], [6.93, 0.23, 6.58], [3.99, 10.81, 0.39], [8.5, 8.81, 2.32], [1.58, 8.82, 4.89], [2.61, 0.44, 3.16], [7.54, 9.77, 9.0], [2.96, 2.28, 0.83], [6.47, 7.47, 9.77], [6.33, 2.19, 1.31], [5.02, 6.84, 1.79], [2.0, 1.05, 8.83], [9.17, 8.01, 4.85], [8.34, 2.37, 9.57]], "Si": [[2.1, 9.39, 6.28], [10.03, 1.57, 1.23], [4.17, 4.72, 9.86], [5.2, 6.79, 3.46], [3.67, 7.13, 0.83], [9.32, 7.78, 3.27], [0.56, 5.93, 9.05], [9.06, 9.54, 8.44], [10.57, 2.12, 4.13]], "Y": [[7.78, 4.34, 3.23], [10.38, 5.57, 1.07], [7.08, 0.02, 1.87], [7.16, 9.02, 5.62], [1.69, 8.74, 9.27], [7.25, 7.27, 0.99], [3.98, 6.62, 6.58], [2.58, 4.11, 2.06]]}}, "density": {"method": "The volume that VASP's r²SCAN+rVV10 gave after the learned potential's quench.", "known_error": "It was 4% from the measured density (root mean square) in 45 oxide glasses and dense films.", "g_per_cm3": 6.58}, "thermal_conductivity": {"method": "Calculated by the harmonic theory of Allen and Feldman, in r²SCAN+rVV10 without spin, by our plane-wave PAW DFT code. That relaxed the cell's atoms again at its volume, to 0.003 eV/Å, and found its force constants by perturbation theory, at 500 eV and Γ. They were interpolated to 4×4×4 wavevectors, with the long-ranged forces of the Born charges. A mode's diffusivity sums its couplings to the others by the heat flux, and we gave that sum's delta function a Gaussian's standard deviation of 1.2 meV, which is four spacings of the lower half of the modes. The modes have Bose–Einstein statistics, and the structure is frozen at every temperature. Anharmonicity, the long free paths of sound waves, any electrons' heat and a film's interfaces are left out.", "known_error": "It usually reads low, and it failed its check on films. For about 55 bulk oxide glasses at room temperature, it gave a median 0.8 of the measured value, and 0.65 to 1.1 for eight in ten. About a quarter of those were measured as diffusivities, which we multiplied by our own heat capacities. For 19 oxide and nitride films the median was 0.8 too, but that range was 0.5 to 1.6, and it predicted the changes between one laboratory's films no better than assuming none. In–Zn and In–Ga–Zn oxides read 0.45 to 0.75, and no oxide of Hf or Zr could be checked. Other temperatures are nearly unchecked, and the cold values can be much lower still, as Si₃N₄'s was at 100 K.", "at_300_k_w_per_m_k": 0.75, "along_x_y_and_z_at_300_k_w_per_m_k": [0.728, 0.735, 0.786], "by_temperature_w_per_m_k": {"100 K": 0.383, "150 K": 0.521, "200 K": 0.622, "250 K": 0.696, "300 K": 0.75, "400 K": 0.819, "500 K": 0.859, "600 K": 0.883}}, "dielectric_response": {"method": "Perturbation theory in r²SCAN+rVV10 by our DFT code, on a shifted 2×2×2 mesh, with the ions' part from the harmonic modes at Γ. One soft mode can dominate that part in a cell.", "known_error": "These weren't themselves checked against measurements. In 356 oxide cells both constants were a median 2% above those of a method in VASP, whose static constant erred by about 25% against measured oxides. That one was 1.6 to 1.8 times too high for five of nine films with much La or Zr, and only 0.4 to 0.6 of the four highest measured constants, those of Nb₂O₅, SrTa₂O₆, LaLuO₃ and a bismuth borate.", "electronic_dielectric_constant": 3.66, "static_dielectric_constant": 14.8, "mean_born_charges_e": {"Hf": 4.78, "O": -2.23, "Si": 3.39, "Y": 3.9}}, "run_times": ["r²SCAN+rVV10 relaxation, perturbation theory with a field and Allen–Feldman sums in our DFT code (98 atoms): 717 s on 16 vCPUs (AMD EPYC)."]}